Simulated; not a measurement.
{"formula": "Mg2B2O5", "space_group": "P-1", "property": "vacancy", "of": {"defect": "O vacancy", "site": ["O", "2i", 0.0632, 0.8618, 0.3001], "charge": 0}, "method": {"name": "r²SCAN supercell, relaxed in a fixed cell", "program": "dft", "known_error": "In 25 pure metals the vacancy's energy was 0.3 eV from the measured one on average and up to 1.1 eV off, and O's in twelve oxides 0.8 eV and up to 1.9; no alloy or metallic compound was checked, and of magnetic compounds only two oxides, whose O vacancies were 0.3 and 0.9 eV too high."}, "notes": ["It is in a supercell of 108 atoms that repeats every 10.3 Å.", "In the compound the chemical potential of O is at most its element's, and wherever it is lower, the vacancy costs less by as much.", "Only the neutral defect was calculated, though in a crystal with a gap a charged one may cost less.", "An element's sites are numbered in the order in which the structure lists them.", "The remaining notes are on the crystal's structure and ground state.", "The gap in r²SCAN is typically 20 to 30% too narrow, by our tests."], "structure": {"cell": {"a": 3.111, "b": 6.162, "c": 9.202, "alpha": 104.43, "beta": 90.26, "gamma": 92.08}, "sites": [["Mg", "2i", 0.2313, 0.2098, 0.3543], ["Mg", "2i", 0.2657, 0.6271, 0.8973], ["B", "2i", 0.1644, 0.1205, 0.8308], ["B", "2i", 0.1995, 0.6817, 0.3569], ["O", "2i", 0.0632, 0.8618, 0.3001], ["O", "2i", 0.2357, 0.3042, 0.9466], ["O", "2i", 0.2416, 0.4775, 0.2583], ["O", "2i", 0.2708, 0.7249, 0.5053], ["O", "2i", 0.2771, 0.9069, 0.8197]], "relaxed_in": "r²SCAN", "starting_structure": "a measured one from the Crystallography Open Database"}, "values": {"formation_energy_with_its_atom_put_in_its_element_eV": 6.19, "the_same_with_no_atom_moved_eV": 7.09, "element_as": "O₂ molecules", "change_of_net_moment_muB": 0.0}, "ground_state": {"method": "r²SCAN", "program": "dft", "energy_above_hull_meV_per_atom": 0, "magnetic_order": "none"}, "notes_on_the_results": {"notes": ["Of the sites that DFT relaxed, the cheapest is O1.", "Relaxing moves the nearest atoms: 2 B by 0.30 Å inwards on average. The distances that shorten by 0.4 Å or more, to under 3.6 Å, are 1 B–B from 2.62 to 1.93 Å, 1 Mg–O from 3.60 to 3.16 Å, 2 B–O from 3.70 to 3.02 Å and 1 O–O from 3.86 to 3.44 Å.", "The crystal's gap in r²SCAN is 6.04 eV, and the vacancy leaves 2.0 electrons in it, about 1.1 eV above the valence band, and 2.0 empty states in it, about 5.3 eV above the valence band.", "A learned potential (PET-OMat) gave DFT its first guesses, and found no other low minimum by pushing the atoms around this vacancy. From the undistorted crystal, DFT reached the same energy. Also relaxed: O4, 0.63 eV higher (its largest move is B's 0.16 Å and its highest filled level lies about 2.0 eV above the valence band); O3, 0.77 eV higher (its largest move is B's 0.21 Å and its highest filled level lies about 2.0 eV above the valence band); O5, 0.81 eV higher (its largest move is B's 0.15 Å and its highest filled level lies about 2.1 eV above the valence band); O2, 0.84 eV higher."]}, "run_times": {"this_property": ["The learned potential PET-OMat, relaxations of a supercell with a vacancy (107 atoms, 5 defect positions): 2.6 min on 16 vCPUs (AMD EPYC).", "r²SCAN relaxation in a fixed cell, 7 runs (8 k-points): from 42 s (108 atoms, 5 steps) to 77 s (107 atoms, 11 steps) on 16 vCPUs (Intel Xeon), summing to 6.9 min.", "r²SCAN single point, 19 runs: from 5 s (18 atoms, 162 k-points) to 1.8 min (107 atoms, 3×3×3 k-mesh) on 16 vCPUs, summing to 12 min.", "r²SCAN single point (18 atoms, 48 k-points): 14 s on 4 vCPUs (Intel Xeon).", "Together these used 5.7 vCPU-hours.", "Its runs, timed or not, include those on the perfect crystal, but not any shared ones behind its element's energy."]}}